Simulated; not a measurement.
{"formula": "Na2ZnSn2S6", "space_group": "Fdd2", "property": "orbital make-up of the electronic states", "method": {"name": "r²SCAN+rVV10, with Löwdin's projections of the states", "program": "our DFT code", "known_error": "In our tests on 61 crystals, our DFT code and VASP agreed within 0.05 eV on a centre and 1 point on a share nine times in ten, but another choice of orbitals often changes a share by 10 to 60% of itself, and typically moves a centre by 0.1 eV, or by 0.3 for an early metal's d and 0.7 for a metal's p."}, "notes": ["Our DFT code projects the states on free atoms' orbitals, made orthogonal by Löwdin's method, and our own script averages over energy, so counts and shares are approximate.", "A shell's centre is the mean energy of the middle 80% of its filled states, over all its element's atoms, and its marks are the means around their 10% and 90% points. Its count includes its share of the bonds, so a formally empty shell has one too.", "In our tests against measurement (in arXiv:1505.05245 and arXiv:2007.11150), r²SCAN put the d states of Zn and Cd 1.6 to 3.2 eV too high.", "Energies are from the valence-band top, and states are counted down to −17 eV. A shell may have gaps between its marks, so its centre is a mean and needn't be a level. Weight in a distant band can pull a mark far out, and the centre too.", "The shares of the highest filled and the lowest empty state are means over any states that are degenerate with them. Those within 0.3 eV can differ, since a flatter band nearby can outweigh that state.", "The rest of the states lies in shells that aren't named, such as most elements' outer s, or in no orbital, as between the atoms. Most metals' empty p shells aren't projected on, so their neighbours' counts and shares take in part of that weight.", "These states are calculated without spin–orbit coupling, which would split Sn 5p.", "The remaining notes are on the crystal's structure and ground state.", "The gap in r²SCAN+rVV10 is typically 20 to 30% too narrow, by our tests."], "structure": {"cell": {"a": 13.008, "b": 23.448, "c": 7.241}, "sites": [["Na", "16b", 0.0785, 0.2005, 0], ["Zn", "8a", 0, 0, 0.2376], ["Sn", "16b", 0.1225, 0.1111, 0.5143], ["S", "16b", 0.0372, 0.4208, 0.5545], ["S", "16b", 0.0547, 0.3629, 0.0762], ["S", "16b", 0.1044, 0.2648, 0.6724]], "relaxed_in": "r²SCAN+rVV10", "starting_structure": "a measured one from the Crystallography Open Database"}, "values": {"filled_shells": {"Zn 3d": {"electrons_per_atom": 10.0, "centre_eV": -5.44, "lower_mark_eV": -5.8, "upper_mark_eV": -4.8}, "Sn 5s": {"electrons_per_atom": 1.2, "centre_eV": -7.96, "lower_mark_eV": -13.1, "upper_mark_eV": -5.0}, "Sn 5p": {"electrons_per_atom": 2.0, "centre_eV": null, "lower_mark_eV": null, "upper_mark_eV": -1.8}, "S 3p": {"electrons_per_atom": 4.8, "centre_eV": -1.69, "lower_mark_eV": -4.5, "upper_mark_eV": -0.3}}, "shares_within_0.3_eV_of_the_valence_band_top_percent": {"S 3p": 95, "Zn 3d": 2, "Sn 5p": 1, "the rest": 2}, "shares_within_0.3_eV_of_the_conduction_band_bottom_percent": {"S 3p": 38, "Sn 5s": 28, "Sn 5p": 7, "the rest": 27}, "shares_of_the_highest_filled_state_percent": {"S 3p": 95, "Zn 3d": 3, "the rest": 2}, "shares_of_the_lowest_empty_state_percent": {"S 3p": 34, "Sn 5s": 28, "Sn 5p": 6, "the rest": 32}}, "ground_state": {"method": "r²SCAN+rVV10", "program": "our DFT code", "energy_above_hull_meV_per_atom": 45, "magnetic_order": "none"}, "notes_on_the_results": {"notes": ["Part of Sn 5p lies far down, among the s bands, which pull its lower mark down to −12.0 eV, and can pull its centre too, which comes out at −5.33 eV, so neither is given as a value."]}, "run_times": {"this_property": ["Our DFT code, r²SCAN+rVV10 single point with density of states (22 atoms, 4×4×4 k-mesh, 9×9×9 k-mesh for the density of states): 2.4 min on 16 vCPUs (AMD EPYC)."]}}